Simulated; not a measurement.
{"fragment": "B", "formula": "B", "covered_by": "B*, 18 in the cell, or 16.2 a nm²", "face": "Mo(321)", "about": "Part of a network of reactions for the thermal atomic layer deposition of Mo on itself. The slab was cut from the crystal at rev-vdW-DF2's lattice (a = 3.149 Å), and is 8.2 Å thick, with its lowest 45% of atoms held. It has narrow (110) terraces, between close-packed steps. In rev-vdW-DF2's tests of this slab with Cl, CO and an adatom, a finer k-mesh than the energies' moved an energy of adsorption by up to 0.02 eV (0.9%), a wider cell (where the site was the same) by 0.010 eV (0.5%), and more held layers by 0.007 eV (0.4%), where the percentages are of those energies' mean size.", "method": "Plane-wave PAW DFT in our DFT code. rev-vdW-DF2 made the structures and vibrations, from starts that learned potentials proposed, and r²SCAN+rVV10, optB88-vdW and RPBE are single points on those structures. optB88-vdW is close kin to rev-vdW-DF2, so their agreement shows little. RPBE has no dispersion, so it binds large fragments too weakly, to the slab and to each other. A star marks what is adsorbed. Energies are electronic, with no zero-point energy unless they say so. PET-MAD ran with D3 dispersion. The slab is Mo66, with its lowest 30 atoms held, in a cell of 1.11 nm² by 22.5 Å, with a dipole correction. Its k-mesh is 2×2 shifted for structures and 3×3 for energies, which are extrapolated from a Gaussian smearing of 0.2 eV. Each energy had a search for lower electronic states. rev-vdW-DF2's also tested for a magnet, and the other methods have spin only where it found one. In a bond or a structure the slab's atoms are marked (s) and the layer's (l), and z is from the slab's highest atom under the layer alone. Atoms count as bonded within 1.22 times the sum of their covalent radii plus 0.1 Å, and hollows of different stacking aren't told apart. Wavenumbers are with the slab held still, so by the reduced mass the stretch of a bond to one of its atoms is too low, by up to about half where that atom is much the lighter. The layer is held still too, so the stretch of a heavy atom's bond to one of its light atoms can be several times too low. The layer serves as the surface. Its atoms stay near their places in the lowest arrangement found in which all touch the slab, and none of the slab's moves by over about 1.8 Å. Each energy is taken against that layer alone. Whatever the equation names is added to the whole layer. Whether such a layer would form, or last at a process's temperature, isn't tested here.", "the_layer_alone_in_rev-vdW-DF2": {"copies_by_their_bonds": {"B to 3 Mo": 10, "B to 4 Mo": 6, "B to 5 Mo": 2}, "contacts_of_bonding_length_between_copies": {"B–B": 26}, "it_rebuilds_the_face": "It moves atoms of the slab by up to about 1.2 Å."}, "known_errors": ["Against 9 binding energies of H, O and small molecules on Ru, Rh and Ir, derived from measurements, the mean absolute error was 0.33 eV (29% of the mean size) in rev-vdW-DF2, 0.49 (43%) in r²SCAN+rVV10, 0.33 (29%) in optB88-vdW and 0.29 (25%) in RPBE. In rev-vdW-DF2, all of them were too strong. RPBE's error is mostly that of NH₃ and two alkanes, which it binds too weakly or not at all. In rev-vdW-DF2, 7 differences between them of over 0.2 eV (0.61 on average) were 25% off, and 100% had the right sign. So rev-vdW-DF2 missed our pass mark (0.2 eV and 25%, with differences under 50% off and 85% right in sign). Trends between faces are barely tested. No measured case had a halogen, a precursor or a large ligand, or was on Mo or a compound.", "No measured case had B, Si, P, a bare cluster or a C–C scission, and the error in an energy of formation grows with each atom.", "That check is of clean faces. Among spectators only two values were checked, water's binding among O on Ru and CO's barrier to burning among O on Rh (with 0.44 of a layer, against the measured 0.5), and the mean absolute error was 0.18 eV (20% of the mean size) in rev-vdW-DF2, 0.33 (37%) in r²SCAN+rVV10, 0.18 (21%) in optB88-vdW and 0.27 (30%) in RPBE. These are too few for a pass.", "A lower arrangement may exist. A fragment that is no step's reactant has seldom had such a start.", "Of 161 random states and tops on covered faces, a search twice as long from another seed found one lower by over 0.1 eV for 29 (18%), by 1.12 eV at most, and only a higher one for 25. It found one for 1 of the 2 that had none.", "In 14 random cases with no spin in the narrower cells, VASP's r²SCAN+rVV10 gave the saddles' heights over their two ends within 0.008 eV of this program's on average (1.0% of their mean size), and 0.04 eV at worst."], "search": "The learned potential PET-MAD relaxed 32 starts. Another learned potential relaxed the lowest again, with more starts. DFT relaxed 3 of the proposed structures.", "reaction": "BH3(g) → B* + 1.5 H2(g)", "its_energy_eV": {"covered": {"rev-vdW-DF2": -1.14, "r²SCAN+rVV10": -1.09, "optB88-vdW": -0.98, "RPBE": -0.89, "range": "0.25 eV, 24% of their mean size (0.16 eV without RPBE)", "signs": "agree"}, "clean": {"rev-vdW-DF2": -1.34, "r²SCAN+rVV10": -1.43, "optB88-vdW": -1.18, "RPBE": -1.11}}, "rise_from_the_clean_face_eV": {"rev-vdW-DF2": 0.2, "r²SCAN+rVV10": 0.34, "optB88-vdW": 0.19, "RPBE": 0.22, "range": "0.15 eV, 63% of their mean size (0.15 eV without RPBE)", "signs": "agree"}, "in_rev-vdW-DF2": {"bonded": "B to 3 B and 2 Mo", "bonded_on_the_clean_face": "B to 4 Mo", "bonds_to_the_slab_Å": {"B1–B(l)": [1.62, 1.67, 1.68], "B1–Mo(s)": [2.33, 2.45]}, "bader_charge_e": -0.14, "work_function_eV": {"the_layer_alone": 5.0, "with_it": 5.06}, "structure_Å": "B1 0.00 0.00 0.64; Mo(s) 0.75 -1.28 -1.31; Mo(s) -1.37 0.62 -1.14; B(l) 0.78 0.87 -0.56; B(l) -1.15 -1.12 0.39; B(l) 1.67 -0.12 0.62"}, "run_times": ["a search for a fragment's layers with the learned potential PET-MAD (92 atoms): 2,033 s on 16 vCPUs (AMD EPYC).", "anneals by molecular dynamics, and relaxations with a learned potential, and not DFT (84 atoms): 122 s on one shared H100.", "relaxations with a learned potential, and not DFT, 2 runs (84 to 85 atoms): 2 to 7 s each on one shared H100.", "rev-vdW-DF2 relaxation of a slab in our DFT code, 8 runs (84 to 85 atoms): 73 to 237 s each on 16 vCPUs (AMD EPYC, Intel Xeon).", "rev-vdW-DF2 single point on a slab in our DFT code, with a search for lower electronic states, 3 runs (84 to 85 atoms): 28 to 987 s each on 16 vCPUs (AMD EPYC, Intel Xeon).", "a search for a fragment's poses with the learned potential PET-MAD (85 atoms): 96 s on 16 vCPUs (AMD EPYC).", "r²SCAN+rVV10 single point on a slab in our DFT code, with a search for lower electronic states, 2 runs (84 to 85 atoms): 206 to 219 s each on 16 vCPUs (AMD EPYC).", "optB88-vdW single point on a slab in our DFT code, with a search for lower electronic states, 2 runs (84 to 85 atoms): 66 to 83 s each on 16 vCPUs (AMD EPYC).", "RPBE single point on a slab in our DFT code, with a search for lower electronic states, 2 runs (84 to 85 atoms): 70 to 96 s each on 16 vCPUs (AMD EPYC, Intel Xeon).", "rev-vdW-DF2 force constants of an adsorbate by finite differences in our DFT code (85 atoms): 357 s on 16 vCPUs (Intel Xeon)."]}